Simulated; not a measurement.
{"formula": "CaNiCu2", "space_group": "R3m", "property": "optical response and colour of a metal", "method": {"name": "r²SCAN", "program": "dft", "known_error": "In our tests on 21 metals, its reflectance near 633 nm missed the measured one by 4 percentage points in the median, but by 19 to 28 in copper, TiN and AuAl₂, and in an earlier test by 38 in VN."}, "notes": ["The spectrum is that of independent particles, without local fields or spin–orbit coupling. The free electrons' damping isn't calculated, but taken as 0.1 eV. The transitions between bands are smeared by 0.1 eV, and their lifetimes, which would smooth peaks and dips, are left out.", "A reflectance is a flat surface's at normal incidence, and the colour is that of its mirror reflection in daylight. They and ε are means over polarisations. The film is free-standing and has that mean ε, and the sunlight is AM1.5G. The sphere is far smaller than the wavelength, and a value for a range is a mean over photon energy.", "r²SCAN puts the filled d bands of Cu too high, so any transitions from them begin too low, in a true metal by some tenths of an eV.", "The lowest plasmon is taken as the first energy at which ε₁ rises through zero with an ε₂ under 2, or under 5 if that zero is sharp. The strongest peak of energy loss can lie far higher."], "caution": "The crystal's structure or ground state is in some doubt; see the notes after the results.", "values": {"unscreened_plasma_energy_of_free_electrons_eV": 5.4, "least_unscreened_plasma_energy_over_polarisations_eV": 3.91, "polarisation_of_plasmon_and_onset": "across c", "lowest_plasmon_eV": 7.58, "interband_onset_eV": null, "reflectance_percent": {"450 nm": 52, "550 nm": 54, "633 nm": 56, "650 nm": 57}, "permittivity_at_633_nm": {"ε1": -6.3, "ε2": 13}, "interband_ε2": {"0.5 eV": 27, "0.75 eV": 11, "1 eV": 12, "1.25 eV": 13, "1.5 eV": 14, "2 eV": 12, "3 eV": 7.1, "5 eV": 3.6}, "plasmonic_quality_−ε1/ε2_at_633_nm": 0.5, "colour_CIELAB": {"L*": 79, "a*": 1, "b*": 2, "C*": 2}, "sunlight_absorbed_by_an_opaque_piece_percent": 39, "daylight_through_a_10_nm_film_percent": 37, "width_of_hyperbolic_range_eV": 0.0, "absorption_of_a_small_sphere_in_water_um2_per_um3": {"400 to 700 nm": 20, "700 to 1350 nm": 7.8}, "mean_interband_ε2_from_800_to_2500_nm": 13}, "structure": {"cell": {"a": 4.088, "c": 14.466}, "sites": [["Ca", "3a", 0, 0, 0], ["Ni", "3a", 0, 0, 0.1888], ["Cu", "3a", 0, 0, 0.5047], ["Cu", "3a", 0, 0, 0.8091]], "relaxed_in": "r²SCAN", "starting_structure": "a calculated one from the Alexandria database"}, "ground_state": {"method": "r²SCAN", "program": "dft", "energy_above_hull_meV_per_atom": 54, "magnetic_order": "none"}, "notes_on_the_results": {"notes": ["The free electrons' plasma energy is 5.40 eV (6.0 across c and 3.9 along c). The plasmon is given for light polarised across c, where the crystal conducts best. With the transitions between bands, the lowest plasmon lies at 7.58 eV, where that polarisation's ε₁ rises through zero and ε₂, with the free electrons' part, is 1.6. By axis, the lowest plasmons are: 7.58 eV across c and none under 8 eV (a zero at 1.11 eV is too damped) along c.", "Up to 8 eV, the mean ε₂ of the transitions between bands has a local peak of 15 at 1.6 eV. For light polarised across c, the ε₂ of the transitions between bands is already over 1 at 0.3 eV, the lowest energy that is looked at, so no onset is given. A clear window, in which it stays under 1 just above the plasmon, is looked for only where the plasmon lies under 5 eV.", "At 633 nm, by axis, ε is −11 + 15i across c and 3.3 + 8.9i along c. Depending on the polarisation, it reflects 67% across c and 35% along c, a contrast of 32 points.", "The absorption of a small sphere of it in water has no strong, clear peak between 0.5 and 5 eV, but rises to 134 μm² per μm³ by 5 eV. The sphere's plasmon needs ε₁ near −3.5 and a small ε₂.", "From 1.11 eV to 4.14 eV, ε₁ is negative for one polarisation and positive for another, and that is the widest of several such stretches. But to count as hyperbolic it has to be larger in size than ε₂ in both, and no such range is 0.05 eV wide. Within that stretch it comes nearest at 2.80 eV, where ε is −7.3 + 7.7i across c and 5.1 + 6.9i along c.", "The remaining notes are on the crystal's structure and ground state.", "Another structure of this formula, one from OQMD in space group R-3m, lies 37 meV per atom below the crystal."]}, "run_times": {"this_property": ["r²SCAN single point with independent-particle optics (4 atoms, 972 k-points, 66 bands, k·p interpolation between the k-points): 98 s on 4 vCPUs (Intel Xeon)."]}}